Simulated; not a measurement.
{"formula": "EuTe", "space_group": "Fm-3m", "property": "the optical frequencies, with the atoms that move in each", "method": {"name": "lattice dynamics at Γ, starting from the crystal as relaxed in PBEsol", "program": "our DFT code", "run_in": "PBEsol", "as_run": ["Our DFT code calculated the vibrations at Γ by perturbation theory in PBEsol, for the relaxed crystal, in its magnetic order."], "in_general": "The harmonic frequencies at the zone centre of the primitive cell are calculated in the ground state's own method and magnetic order, for a metal or an insulator. They leave out the longitudinal shift, anharmonicity and the rest of the zone, so they can't show that a crystal is stable. Against 15 or more crystals' measurements, r²SCAN's and HSE06's highest frequency was typically 2 or 3% off, more if soft. Our DFT code gives the force constants, or VASP the forces on displaced atoms, from which our own scripts take them. The scripts impose the crystal's symmetry and the acoustic sum rule, and find the modes.", "caveats": ["The ground state's runs didn't search the filling of the open d or f shell, so a state of lower energy, perhaps with a gap, may have been missed."]}, "notes": ["Our DFT code calculated the vibrations at Γ by perturbation theory in PBEsol, for the relaxed crystal, in its magnetic order."], "structure": {"cell": {"a": 6.389}, "sites": [["Eu", "4a", 0, 0, 0], ["Te", "4b", 0.5, 0.5, 0.5]], "relaxed_in": "PBEsol", "starting_structure": "a measured one from the Crystallography Open Database"}, "values": {"lowest_optical_vibration_at_Γ_in_cm⁻¹": 123, "highest_vibration_at_Γ_without_the_longitudinal_shift_in_cm⁻¹": 123}, "notes_on_the_results": {"notes": ["Optical vibrations at Γ in cm⁻¹: 123 (×3). Its kinetic energy is 54% Te and 46% Eu.", "Each element's frequency in cm⁻¹, if one of its atoms moved in every primitive cell, all in step, with the other atoms held, as a root mean square over sites and directions: Eu 83 and Te 91. The root mean square of all the frequencies at Γ, with the three acoustic ones as zero, is 87 cm⁻¹."]}, "run_times": {"this_calculation": ["Our DFT code, PBEsol DFPT Γ-point phonons with their ground state (2 atoms, 15×15×15 k-mesh, spin-polarised): 60 s on 16 vCPUs (Intel Xeon)."]}}